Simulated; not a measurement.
{"material": "amorphous SiO₂/largely crystalline HfO₂ with an oxide layer of Th, at 3.6×10¹⁴ cations/cm²", "family": "thinner and thicker dipole layers between amorphous silica and largely crystalline hafnia", "design": {"dopant": "Th", "codopant": null, "share": 50, "cations": 4}, "added_cations_1e14_per_cm2": {"Th": 3.63}, "method": "Learned potentials made this structure. NEP89 quenched the two films, and PET-MAD relaxed them, and then, with every mass set to 25 u, melted the middle of the stack at 5000 K, held it at 3200 K for 4.5 ps, cooled it to 1400 K in 9 ps and then to 100 K, and relaxed it. r²SCAN at 500 eV (PAW, Γ point, dipole correction) then relaxed it for up to 12 steps, towards 0.12 eV/Å. Atoms tagged 0 stayed where the potentials put them, and those tagged 2 moved as one body. The undoped stacks' and crystalline oxides' values were calculated beforehand in the DFT code, with the same PAW files. A threshold shift is the vacuum step of a blank, which is the same stack with a layer of HfO₂, less this stack's. The blank's layer has as many cations as this one. What HSE06 adds to the blank is taken from a blank with eight. No cell was tested for whether bonds still join the silica to the hafnia.", "check_against_measurements": "At this dose the method failed its check. With La, Al and Y, mean shifts from the blank were 0.165 V off, where predicting no shift gives 0.166, though the three came out in the measured order. From the stack with no layer, which wasn't the check's zero, they were 0.05 V off. The measured values were interpolated or scaled from other doses, and the other elements and quantities are unchecked at this one. No measured shift was compared for Th.", "limits": "There is no silicon channel, gate metal or fixed charge, and the layer was put at the interface by hand. The potentials have no explicit long-range electrostatics. PET-MAD's energies favour large dipoles more than r²SCAN's do, so it probably exaggerates differences between layers. The slab's free faces can set its gap. The melt's height is fixed by an assumed volume for each oxide, which the added thickness mostly repeats.", "note": "This is one small glass. Its step scatters from glass to glass by 0.6 to 1.2 V, depending on the layer, so only the mean of many is a prediction. A state's shares are as the DFT code divides it among the atoms, and another division would give other shares.", "zero_of_the_shifts": "The blank only adds HfO₂ to HfO₂, which should shift nothing, yet its vacuum step lies 0.21 ± 0.05 V from that of the stack with no layer, for an unknown cause. So the zero of these shifts is unsure by about that much, and those from the blank were mostly more negative than the measured ones.", "threshold_shift_of_all_cells_V": {"mean": -0.391, "standard_error": 0.071, "cells": 128, "mean_from_the_stack_with_no_layer": -0.178}, "r2SCAN": {"vacuum_step_hafnia_less_silica_eV": 0.009, "slab_gap_eV": 3.844, "highest_filled_state_shares": {"O": 0.96, "Si": 0.0, "Hf": 0.04, "Th": 0.0}, "lowest_empty_state_shares": {"O": 0.49, "Si": 0.04, "Hf": 0.36, "Th": 0.11}, "threshold_shift_V": -1.964, "largest_force_left_eV_per_angstrom": 0.245, "dopants": {"Th": {"effective_coordination_number": 5.27, "oxygen_bond_angstrom": 2.308, "share_of_its_oxygens_on_Si": 0.42, "share_of_its_oxygens_on_Hf": 0.63}}, "Si_O_Si_bridges": 43, "oxygens_on_one_Si": 10, "O_O_bonds": 0}, "structure_from_the_learned_potentials": {"cell_angstrom": [10.5, 10.5, 28.0], "elements": "O O O O O Si O Si O O O O Si O Si O Si O Si O O O O Si O Si Si Si O Si O O O Si O Si Si O Si Si O O Si O O Si O Si O O O O O O O Si Si O O O O Si O O O O O O Si O O Si O O O O Hf O Hf Hf Hf Hf O O O O O O O Hf O O O O O O Hf O Hf Hf O O O O O O Hf O O O O Hf O Hf O O O Hf O Hf O O O O Hf O O O O O Hf Hf Hf O O Hf Hf O O Hf O Hf Hf Hf O O O O Th Th Th O O O O Th", "tags": "111010001010100110011111111010010001111111010010001100111010000001000010112111222221212221211121221211112122112121212222221122122212111112112112111111111111", "positions_angstrom": [[3.959, 1.734, 10.218], [2.457, 7.678, 9.8], [8.421, 6.284, 12.31], [7.817, 4.798, 7.921], [1.225, 5.476, 10.604], [1.522, 1.25, 6.17], [5.402, 3.393, 7.664], [4.64, 0.647, 6.301], [0.938, 5.287, 13.489], [2.52, 8.545, 5.35], [4.072, 4.605, 9.698], [1.077, 5.396, 6.651], [4.43, 0.424, 9.381], [9.558, 6.74, 7.882], [8.636, 4.002, 6.764], [9.74, 1.264, 9.722], [2.102, 6.752, 11.06], [3.071, 0.876, 6.056], [10.462, 2.067, 8.523], [9.018, 4.636, 14.447], [1.346, 7.555, 12.239], [7.93, 6.966, 9.78], [5.126, 0.518, 14.767], [0.215, 4.26, 10.441], [9.367, 0.871, 12.219], [8.478, 10.1, 12.689], [1.09, 6.85, 13.711], [1.106, 8.886, 6.067], [8.836, 8.81, 11.753], [4.436, 5.568, 5.669], [0.708, 10.421, 5.607], [0.825, 3.178, 9.423], [4.964, 9.688, 5.667], [10.241, 6.297, 6.462], [1.336, 2.779, 5.564], [5.71, 9.365, 11.766], [4.071, 4.558, 11.308], [6.848, 10.316, 12.526], [3.578, 0.624, 14.335], [10.361, 1.636, 11.224], [3.474, 6.07, 11.718], [9.309, 4.85, 9.939], [2.011, 4.146, 6.197], [1.43, 1.293, 11.358], [1.316, 8.785, 7.694], [4.153, 4.334, 8.148], [3.592, 0.96, 12.715], [5.995, 3.208, 6.14], [0.04, 7.7, 5.684], [4.352, 5.691, 7.29], [10.172, 3.242, 11.658], [2.509, 7.063, 14.578], [7.597, 3.036, 6.034], [9.241, 5.176, 5.795], [3.001, 10.17, 9.273], [2.976, 1.822, 11.525], [7.969, 7.464, 11.338], [9.753, 3.099, 7.506], [6.416, 7.886, 11.593], [5.626, 4.54, 5.275], [3.855, 8.33, 7.589], [4.02, 8.399, 5.959], [4.667, 7.1, 5.223], [5.421, 1.825, 5.535], [1.115, 1.322, 7.715], [5.435, 10.049, 10.309], [2.792, 3.655, 7.55], [5.012, 0.698, 7.885], [2.661, 8.774, 8.611], [3.067, 4.83, 5.155], [5.554, 4.442, 11.863], [8.626, 5.834, 8.85], [2.831, 9.759, 14.787], [5.851, 5.518, 19.161], [2.363, 2.031, 22.844], [0.82, 7.574, 17.598], [6.718, 10.039, 15.319], [6.44, 8.142, 14.852], [7.613, 8.429, 22.417], [2.361, 5.843, 21.322], [0.612, 8.43, 22.42], [0.613, 3.179, 22.419], [7.613, 6.956, 21.029], [3.459, 8.366, 17.376], [0.612, 9.681, 20.835], [10.213, 2.21, 15.718], [0.613, 1.708, 21.029], [5.864, 7.284, 22.843], [0.613, 4.431, 20.836], [5.397, 4.213, 15.578], [9.36, 9.723, 22.79], [3.861, 4.589, 14.365], [7.116, 4.853, 16.533], [5.984, 10.119, 17.232], [9.361, 2.031, 22.843], [0.836, 9.959, 16.675], [4.113, 8.429, 22.42], [7.611, 1.706, 21.029], [4.349, 6.551, 18.304], [5.862, 5.843, 21.321], [5.092, 2.804, 16.968], [9.55, 5.051, 16.908], [7.626, 6.955, 17.709], [4.692, 5.985, 16.458], [2.362, 7.282, 22.845], [7.9, 3.029, 18.105], [5.861, 0.594, 21.318], [9.362, 7.282, 22.844], [5.615, 0.738, 19.285], [9.471, 5.632, 19.298], [4.11, 4.429, 20.838], [0.698, 5.678, 18.205], [7.612, 9.68, 20.833], [8.551, 3.384, 15.972], [4.11, 9.679, 20.836], [2.82, 1.882, 14.995], [2.36, 9.724, 22.793], [2.362, 0.594, 21.32], [0.613, 6.957, 21.03], [9.362, 0.594, 21.318], [5.862, 2.033, 22.844], [5.862, 4.475, 22.795], [8.34, 9.146, 16.62], [8.667, 10.085, 14.301], [7.612, 3.178, 22.42], [4.112, 1.707, 21.03], [7.725, 1.29, 16.21], [4.112, 6.955, 21.033], [7.61, 4.43, 20.836], [2.359, 4.474, 22.796], [7.731, 5.018, 18.568], [9.362, 5.843, 21.32], [6.432, 1.7, 17.759], [6.484, 5.655, 14.171], [9.352, 8.409, 19.279], [1.963, 8.455, 16.003], [4.282, 9.761, 18.708], [9.362, 4.472, 22.792], [2.544, 6.012, 19.102], [9.611, 0.358, 16.322], [5.863, 9.724, 22.792], [0.468, 9.394, 18.735], [7.597, 8.723, 18.533], [4.112, 3.178, 22.42], [9.597, 0.364, 18.354], [2.37, 10.36, 19.099], [1.716, 4.605, 16.886], [6.924, 3.112, 14.56], [8.332, 6.718, 15.533], [1.724, 3.757, 14.939], [4.713, 6.958, 13.836], [4.489, 8.918, 12.678], [2.986, 3.432, 11.821], [5.517, 8.183, 18.993], [0.093, 7.604, 14.751], [7.635, 4.225, 12.768]]}, "structure_after_r2SCAN": {"cell_angstrom": [10.5, 10.5, 28.0], "elements": "O O O O O Si O Si O O O O Si O Si O Si O Si O O O O Si O Si Si Si O Si O O O Si O Si Si O Si Si O O Si O O Si O Si O O O O O O O Si Si O O O O Si O O O O O O Si O O Si O O O O Hf O Hf Hf Hf Hf O O O O O O O Hf O O O O O O Hf O Hf Hf O O O O O O Hf O O O O Hf O Hf O O O Hf O Hf O O O O Hf O O O O O Hf Hf Hf O O Hf Hf O O Hf O Hf Hf Hf O O O O Th Th Th O O O O Th", "tags": "111010001010100110011111111010010001111111010010001100111010000001000010112111222221212221211121221211112122112121212222221122122212111112112112111111111111", "positions_angstrom": [[3.988, 1.727, 10.212], [2.471, 7.696, 9.828], [8.502, 6.316, 12.275], [7.817, 4.798, 7.921], [1.254, 5.485, 10.613], [1.522, 1.25, 6.17], [5.402, 3.393, 7.664], [4.64, 0.647, 6.301], [1.021, 5.216, 13.569], [2.52, 8.545, 5.35], [4.054, 4.611, 9.694], [1.077, 5.396, 6.651], [4.417, 0.418, 9.365], [9.558, 6.74, 7.882], [8.636, 4.002, 6.764], [9.708, 1.293, 9.72], [2.153, 6.747, 11.097], [3.071, 0.876, 6.056], [10.462, 2.067, 8.523], [9.0, 4.833, 14.455], [1.414, 7.511, 12.312], [7.956, 6.983, 9.765], [5.332, 0.678, 14.362], [0.241, 4.272, 10.435], [9.454, 0.867, 12.276], [8.503, 10.103, 12.673], [1.113, 6.785, 13.777], [1.106, 8.886, 6.067], [8.93, 8.825, 11.728], [4.436, 5.568, 5.669], [0.708, 10.421, 5.607], [0.83, 3.204, 9.388], [4.964, 9.688, 5.667], [10.241, 6.297, 6.462], [1.336, 2.779, 5.564], [5.796, 9.389, 11.652], [4.1, 4.556, 11.317], [6.945, 10.396, 12.255], [3.726, 0.583, 14.258], [10.356, 1.646, 11.22], [3.531, 6.067, 11.737], [9.34, 4.859, 9.914], [2.011, 4.146, 6.197], [1.427, 1.326, 11.246], [1.316, 8.785, 7.694], [4.153, 4.334, 8.148], [3.452, 0.87, 12.66], [5.995, 3.208, 6.14], [0.04, 7.7, 5.684], [4.352, 5.691, 7.29], [10.184, 3.254, 11.637], [2.484, 7.058, 14.698], [7.597, 3.036, 6.034], [9.241, 5.176, 5.795], [2.975, 10.194, 9.232], [2.966, 1.821, 11.492], [8.044, 7.497, 11.319], [9.753, 3.099, 7.506], [6.496, 7.905, 11.582], [5.626, 4.54, 5.275], [3.855, 8.33, 7.589], [4.02, 8.399, 5.959], [4.667, 7.1, 5.223], [5.421, 1.825, 5.535], [1.115, 1.322, 7.715], [5.448, 9.988, 10.179], [2.792, 3.655, 7.55], [5.012, 0.698, 7.885], [2.661, 8.774, 8.611], [3.067, 4.83, 5.155], [5.596, 4.351, 11.792], [8.626, 5.834, 8.85], [3.225, 9.631, 14.832], [6.165, 5.8, 19.152], [2.719, 2.229, 22.829], [1.061, 7.603, 17.621], [6.72, 10.295, 15.395], [6.424, 8.361, 15.043], [7.969, 8.626, 22.402], [2.717, 6.04, 21.307], [0.968, 8.628, 22.405], [0.969, 3.376, 22.404], [7.969, 7.153, 21.014], [3.523, 8.538, 17.507], [0.968, 9.878, 20.82], [10.293, 2.357, 15.823], [0.969, 1.905, 21.014], [6.219, 7.482, 22.828], [0.969, 4.628, 20.822], [5.475, 4.459, 15.62], [9.716, 9.92, 22.776], [3.895, 4.626, 14.453], [7.235, 5.099, 16.546], [5.467, 10.739, 16.952], [9.717, 2.229, 22.828], [0.817, 9.962, 16.608], [4.469, 8.626, 22.405], [7.967, 1.904, 21.014], [4.598, 6.771, 18.325], [6.218, 6.04, 21.306], [5.128, 3.181, 17.087], [9.695, 5.123, 16.943], [8.038, 7.154, 17.733], [4.797, 6.274, 16.437], [2.718, 7.48, 22.83], [8.01, 3.208, 18.072], [6.217, 0.791, 21.304], [9.718, 7.48, 22.83], [6.156, 0.72, 19.25], [9.766, 5.796, 19.3], [4.466, 4.626, 20.823], [0.996, 5.712, 18.263], [7.968, 9.877, 20.818], [8.652, 3.575, 15.988], [4.466, 9.876, 20.821], [2.903, 1.736, 15.013], [2.716, 9.921, 22.778], [2.717, 0.791, 21.305], [0.968, 7.154, 21.015], [9.718, 0.792, 21.303], [6.218, 2.23, 22.829], [6.217, 4.672, 22.78], [8.194, 9.682, 17.026], [8.56, 10.034, 14.29], [7.968, 3.376, 22.405], [4.468, 1.904, 21.015], [7.779, 1.51, 16.215], [4.468, 7.153, 21.018], [7.966, 4.627, 20.821], [2.715, 4.671, 22.781], [8.025, 5.206, 18.556], [9.718, 6.041, 21.306], [6.45, 1.962, 17.735], [6.46, 5.86, 14.117], [9.744, 8.583, 19.336], [2.089, 8.507, 16.073], [4.515, 10.002, 18.629], [9.718, 4.67, 22.778], [2.832, 6.162, 19.118], [9.692, 0.622, 16.684], [6.219, 9.922, 22.778], [0.848, 9.518, 18.783], [7.899, 8.806, 18.809], [4.468, 3.376, 22.406], [10.062, 0.637, 18.61], [2.657, 10.648, 19.099], [1.901, 4.577, 16.964], [6.935, 3.304, 14.625], [8.383, 6.864, 15.505], [1.887, 3.694, 15.029], [4.719, 7.265, 13.976], [4.545, 8.991, 12.545], [3.021, 3.42, 11.833], [5.782, 8.43, 18.835], [0.044, 7.566, 14.714], [7.616, 4.329, 12.788]]}, "run_times": ["melt and quench of 2 cells with the learned potential PET-MAD, 64 runs (156 atoms): 2,173 to 4,870 s each on 4 vCPUs (AMD EPYC, Intel Xeon).", "r²SCAN relaxation, 128 runs (156 atoms): 116 to 802 s each on 16 vCPUs (AMD EPYC, Intel Xeon).", "HSE06 single point, 4 runs (156 atoms): 356 to 681 s each on 16 vCPUs (AMD EPYC, Intel Xeon)."]}